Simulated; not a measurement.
{"formula": "BaMg6Si2", "space_group": "P4/mmm", "property": "relaxed structure and formation energy", "method": {"name": "r²SCAN", "program": "dft", "known_error": "On alloys and other crystals with few anions or none in our tests, it missed measured formation enthalpies by 0.05 eV per atom and volumes by 1.5% on average. Its competing phases and elements may have used any of our builds. Put on one zero, their energies agreed within 0.13 meV per atom in nine of ten, but about one magnetic run in fifty ended in another state."}, "notes": ["A learned potential took the relaxation's first steps, and DFT finished it. No distortion of lower symmetry was looked for, except any that an order of spins or orbitals brings, so the crystal may be unstable against one.", "The hull is built from a list of measured and predicted phases of these elements, in the same method. Most of those were relaxed by a learned potential and then loosely by DFT, which in a few left the potential's cell as it was.", "The states at the Fermi level are averaged over about 0.1 eV.", "A label such as Mg1 counts that element's sites, in the structure's order.", "The formation energy is relative to bcc Ba, hcp Mg and diamond Si.", "Our list of phases has no other structure of this formula, so none was compared."], "values": {"formation_energy_eV_per_atom": -0.201, "energy_above_hull_meV_per_atom": 34, "cohesive_energy_eV_per_atom": 2.61, "band_gap_eV": 0.0, "states_at_fermi_level_per_eV_per_atom": 0.29, "unenhanced_sommerfeld_coefficient_mJ_per_K2_per_mol_of_atoms": 0.68, "density_g_per_cm3": 2.67, "volume_Å3_per_atom": 23.42, "magnetic_order": "none", "dimensions_of_bonding": 3, "is_polar": false, "nearest_neighbours_Å": {"Si–Si": 2.53, "Mg–Si": 2.77, "Mg–Mg": 3.19, "Ba–Si": 3.47}, "neighbours": {"Ba": "8 Si at 3.47 Å and 8 Mg at 3.64 Å", "Mg1": "12 Mg (8 at 3.19 and 4 at 3.23 Å) [cuboctahedron]", "Mg2": "12 Mg (8 at 3.19 and 4 at 3.23 Å) [cuboctahedron]", "Mg3": "2 Si at 2.77 Å (111° apart), 8 Mg (4 at 3.19 and 4 at 3.23 Å) and 2 Ba at 3.64 Å", "Si": "1 Si at 2.53 Å, 4 Mg at 2.77 Å and 4 Ba at 3.47 Å"}, "lowest_mixture_of_other_formulas": [{"formula": "Ba5Mg19Si12", "space_group": "P-62m", "share_of_atoms": 0.571, "formation_energy_eV_per_atom": -0.332, "structure_is_by_analogy": true}, {"formula": "Mg", "share_of_atoms": 0.333}, {"formula": "BaMgSi", "space_group": "P4/nmm", "share_of_atoms": 0.095, "formation_energy_eV_per_atom": -0.477, "structure_is_from": "the Materials Project"}], "energy_above_that_mixture_meV_per_atom": 34}, "structure": {"cell": {"a": 4.565, "c": 10.118}, "sites": [["Ba", "1a", 0, 0, 0], ["Mg", "1b", 0, 0, 0.5], ["Mg", "1d", 0.5, 0.5, 0.5], ["Mg", "4i", 0, 0.5, 0.2802], ["Si", "2h", 0.5, 0.5, 0.1253]], "relaxed_in": "r²SCAN", "before_relaxation": {"source": "a calculated one from the Alexandria database", "space_group": "P4/mmm", "cell": {"a": 4.554, "c": 10.285}, "sites": [["Ba", "1a", 0, 0, 0], ["Mg", "1b", 0, 0, 0.5], ["Mg", "1d", 0.5, 0.5, 0.5], ["Mg", "4i", 0, 0.5, 0.2786], ["Si", "2h", 0.5, 0.5, 0.1219]]}}, "notes_on_the_results": {"notes": ["The relaxed crystal is itself among the listed phases, one from Alexandria.", "No moments survive from a start with parallel spins."]}, "run_times": {"relaxation_and_ground_state": ["The learned potential PET-MAD, first guess at the structure, which DFT may not use (9 atoms): 10 s on 4 vCPUs (AMD EPYC).", "r²SCAN single point, 4 runs (9 atoms): from 9 s (144 k-points, light settings) to 13 s (432 k-points) on 4 vCPUs (AMD EPYC), summing to 46 s.", "r²SCAN relaxation (9 atoms, 192 k-points, 5 steps): 18 s on 4 vCPUs (AMD EPYC).", "r²SCAN single point with band energies (9 atoms, 216 k-points, bands at 121 k-points): 10 s on 16 vCPUs (AMD EPYC).", "Together these used 7.6 vCPU-minutes."]}}